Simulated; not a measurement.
{"formula": "K3ScZr2S6", "space_group": "C2/m", "property": "Bader charges", "method": {"name": "r²SCAN, with Bader's analysis of the density", "program": "our DFT code", "known_error": "In our tests on over 100 crystals, our DFT code's and VASP's mean charges of an element differed by 0.01 e in the median, and by about 0.3 e at most, in perchlorates, where our DFT code's match a calculation with all the electrons."}, "notes": ["A Bader charge is not an oxidation state: in a salt it's usually smaller, and in an alloy it also counts how the atoms share the space.", "Our own script averages the atoms' charges, and gives any maximum of the density on a bond between two like atoms of a non-metal or metalloid to those atoms.", "Electrons between the atoms, as in an electride, count as an atom's unless the density has a maximum there."], "structure": {"cell": {"a": 6.534, "b": 11.315, "c": 7.674, "beta": 106.48}, "sites": [["K", "2a", 0, 0, 0], ["K", "4g", 0, 0.3334, 0], ["Sc", "2d", 0, 0.5, 0.5], ["Zr", "4h", 0, 0.1666, 0.5], ["S", "4i", 0.2331, 0, 0.6991], ["S", "8j", 0.2331, 0.3333, 0.6991]], "relaxed_in": "r²SCAN", "starting_structure": "a calculated one from the Alexandria database"}, "values": {"mean_charges_e": {"K": 0.79, "Sc": 1.8, "Zr": 2.03, "S": -1.37}, "mean_basin_volumes_Å3": {"K": 19.9, "Sc": 10.6, "Zr": 13.6, "S": 29.1}}, "ground_state": {"method": "r²SCAN", "program": "our DFT code", "energy_above_hull_meV_per_atom": 13, "magnetic_order": "none"}, "run_times": {"this_property": ["Our DFT code, r²SCAN single point with Bader charges (12 atoms, 360 k-points): 23 s on 16 vCPUs (Intel Xeon)."]}}